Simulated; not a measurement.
{"formula": "BaAg2CrSe4", "space_group": "I222", "property": "electric field gradients and quadrupole couplings", "method": {"name": "r²SCAN+rVV10", "program": "dft", "known_error": "In our tests on 74 crystals, none a known magnet or with a U, 83 quadrupole couplings lay typically 10% from the measured ones, but small ones can be far off, and in four salts with nearly degenerate d orbitals Fe's Mössbauer splittings were mostly 1.6 to 3 times too large."}, "notes": ["The gradients are for atoms at rest. Vzz is the tensor's principal value of largest size. A coupling is the size of eQVzz/h, for the isotope's tabulated quadrupole moment Q (Stone, IAEA, INDC(NDS)-0833, 2021).", "The gradients are those of the magnetic state, whose order, uneven filling of the orbitals or slight distortion can give a site a gradient or an asymmetry that the structure's symmetry forbids. Where it makes a site's atoms differ, the largest is given. An NQR line leaves out the hyperfine field of that order, which would split it.", "The remaining notes are on the crystal's structure and ground state.", "Without a U, r²SCAN+rVV10 can turn an insulating sulfide or selenide with moments into a metal, as r²SCAN did GaV₄S₈ in our tests, though most such metals had no gap in HSE06 either.", "r²SCAN+rVV10 can give a metal moments that are too large, or that the real one lacks, and can choose the wrong order."], "caution": "Some of these results are doubtful; see the notes after them.", "structure": {"cell": {"a": 6.793, "b": 7.345, "c": 8.27}, "sites": [["Ag", "4i", 0, 0, 0.3236], ["Ba", "2b", 0.5, 0, 0], ["Cr", "2d", 0, 0.5, 0], ["Se", "8k", 0.1865, 0.3054, 0.1619]], "relaxed_in": "r²SCAN+rVV10", "starting_structure": "a calculated one from the Open Quantum Materials Database"}, "values": {"sites": {"Ag": {"Vzz_1e21_V_per_m2": -11.4, "asymmetry": 0.36}, "Ba": {"Vzz_1e21_V_per_m2": -3.42, "asymmetry": 0.51, "Vzz_axis": "along c", "isotope": "137Ba", "quadrupole_coupling_size_MHz": 19.5, "highest_NQR_line_MHz": 10.2}, "Cr": {"Vzz_1e21_V_per_m2": 2.18, "asymmetry": 0.56, "isotope": "53Cr", "quadrupole_coupling_size_MHz": 7.89, "highest_NQR_line_MHz": 4.15}, "Se": {"Vzz_1e21_V_per_m2": -14.2, "asymmetry": 0.5}}}, "ground_state": {"method": "r²SCAN+rVV10", "program": "dft", "energy_above_hull_meV_per_atom": 103, "magnetic_order": "ferromagnetic"}, "notes_on_the_results": {"notes": ["At Ag, Cr and Se, a coarser mesh of k-points may change the gradient by up to a quarter, or by 0.04 × 10²¹ V/m² where it is small."]}, "run_times": {"this_property": ["r²SCAN+rVV10 single point with electric field gradients, 2 runs (8 atoms, spin-polarised): 94 s (10×10×10 k-mesh) and 2.4 min (2,048 k-points) on 16 vCPUs (AMD EPYC)."]}}